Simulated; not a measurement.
{"formula": "K3Cr2P3S12", "space_group": "P2_1/c", "property": "a calculation that gave no result", "of": "the gap and the moments in HISS, a hybrid with two range separations", "method": {"name": "a middle-range hybrid, starting from the crystal as relaxed in r²SCAN+rVV10", "program": "dft", "in_general": "HISS has exact exchange only at middle range (Lucero et al., 2012). Spin–orbit coupling and zero-point motion are left out. Allowing for those, in our tests it usually beat HSE06 in main-group semiconductors above 1.5 eV (tetrahedral ones mostly within 0.3), copper and silver halides, and wide-gap ionic crystals, though there it stays too narrow. Narrower gaps were too wide, and transition-metal oxides' by up to 3 eV. The DFT code gives the levels and the moments, and our own scripts find the band edges among them."}, "notes": ["Its times may leave out other runs that it had begun."], "structure": {"cell": {"a": 9.711, "b": 11.987, "c": 19.288, "beta": 113.69}, "sites": [["K", "4e", 0.1938, 0.1324, 0.1998], ["K", "4e", 0.2786, 0.0723, 0.5455], ["K", "4e", 0.2996, 0.0742, 0.8813], ["Cr", "4e", 0.2394, 0.7249, 0.7911], ["Cr", "4e", 0.2261, 0.7169, 0.6028], ["P", "4e", 0.0268, 0.1801, 0.3522], ["P", "4e", 0.2471, 0.7444, 0.4491], ["P", "4e", 0.4867, 0.6216, 0.7468], ["S", "4e", 0.0621, 0.6553, 0.6667], ["S", "4e", 0.0571, 0.6262, 0.0719], ["S", "4e", 0.0845, 0.6117, 0.2527], ["S", "4e", 0.1156, 0.6492, 0.8669], ["S", "4e", 0.1202, 0.6299, 0.477], ["S", "4e", 0.2476, 0.1714, 0.3877], ["S", "4e", 0.2915, 0.1142, 0.7114], ["S", "4e", 0.3918, 0.6797, 0.4061], ["S", "4e", 0.3827, 0.553, 0.6405], ["S", "4e", 0.3741, 0.684, 0.0507], ["S", "4e", 0.3973, 0.7147, 0.2272], ["S", "4e", 0.3935, 0.5593, 0.8171]], "relaxed_in": "r²SCAN+rVV10", "starting_structure": "a measured one from the Crystallography Open Database"}, "notes_on_the_results": {"notes": ["It was stopped before it finished."]}, "run_times": {"this_calculation": ["HISS single point with band energies, unfinished, 2 runs (80 atoms, 4 k-points, bands at 2 k-points, spin-polarised): 10 h each on 32 vCPUs (AMD EPYC).", "PBEsol+U single point (80 atoms, 2 k-points, spin-polarised): 15 s on 16 vCPUs (AMD EPYC).", "HISS single point (80 atoms, 4 k-points, spin-polarised): 22 min on 32 vCPUs (AMD EPYC).", "Together these used 652 vCPU-hours."]}}